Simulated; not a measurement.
{"series": "SH on the dangling bonds in a stack of Al₂O₃ on cation-terminated In₀.₅Ga₀.₅As(001)", "what_changes": "the site", "about": "These values are gathered from the members' own records, and the series may have further members that aren't given here. A pair of members is compared in the methods that have both. The methods disagree on it if two put it in opposite orders, each by more than any stated margin, and it's otherwise too close to tell if one is within that margin. Signs are counted likewise. A percentage is null where the mean size is within the margin. Agreement between methods doesn't show that they're right.", "quantities": [{"quantity": "the binding energy against the free atoms or radicals, in eV, with the Fermi level at mid-gap in In₀.₅Ga₀.₅As", "methods_and_checks": ["Plane-wave PAW DFT, with waves that fade out about a cutoff of 510 eV and end at 561, the one k-point (¼, ¼, ¼) and 0.01 eV of Gaussian smearing. The meta-GGA r²SCAN and the screened hybrid HSE06 each relaxed all the atoms, at a fixed lattice. The learned potential PET-MAD proposed the forms. Each defect is in its lowest held charge, and a group such as OH is whole unless a note says otherwise. A layer's band edges are calculated apart, in the same functional on a k-mesh, and lined up by the potential at its inner atoms. They are the bulk material's, and lack a thin layer's confinement, though a monolayer's are those of the lone sheet. A crystal's have r²SCAN's shift from spin–orbit coupling, which nothing else has, and a glass's lie in the tails of its bands. Against 10 measured activation energies of H₂'s reaction with dangling bonds and of the H's loss, with zero-point terms, HSE06 was 0.35 eV off on average (16% of their size). That missed our marks, but beat predicting no change between like cases. The others' mean misses were: HISS 0.36 eV (17%), r²SCAN 0.39 eV (18%). At the Si and Ge of a channel, its barriers counted from H₂ in the gas were on average 0.33 eV too low (21%), and its energies to free an H atom 0.48 eV too high (18%). Some of the measured barriers count from H₂ dissolved in the oxide, which could move that first error by 0.1 eV (6%) either way. Those are all in Si, SiGe, SiC or SiO₂, and no other material's, passivant's or step's energy was checked. r²SCAN's anharmonic X–H stretches were on average 2.6% from 12 measured ones, some of them on free surfaces. That failed our check, as it did no better between like cases than predicting no change. Against 10 measured levels of dangling bonds at Si and SiC under SiO₂, HSE06 was 0.58 eV off on average (28% of the gap). That failed our check, as it did no better between like cases than predicting no change. On Si its +1/0 levels were on average 0.31 eV too low (28%), and its 0/−1 levels 0.13 eV too high (12%). On SiC those of a C adatom over a second-layer C, which may not be the measured centre, were 2.01 eV too high (62%). Against 46 measured levels of main-group defects in bulk crystals, placed in the middle of such stacks' channels, HSE06 gave a value for 43, and was 0.13 eV off on average (7% of the gap). That missed our marks, but beat predicting no change between like cases. Against 24 measured levels of transition metals placed likewise, HSE06 was 0.18 eV off on average (13% of the gap). That passed our check. Against 9 measured levels in insulators, which are less surely assigned, HSE06 gave a value for 7, and was 0.54 eV off on average (8% of the insulator's calculated gap), mostly too low. That missed our marks, but beat predicting no change between like cases. Against 36 measured valence offsets at insulators, HSE06 was 0.73 eV off on average (36% of their size), mostly too low. That missed our marks, but beat predicting no change between like cases. HSE06's isotropic hyperfine couplings were a median of 22% from 9 measured ones. That missed our marks, but beat predicting no change between like cases. For Al₂O₃ on cation-terminated In₀.₅Ga₀.₅As(001), the HSE06 barrier for holes from In₀.₅Ga₀.₅As into amorphous Al₂O₃, as a mean over its interfaces, is 0.50 eV (19%) under one laboratory's measurement. For Al₂O₃ on cation-terminated In₀.₅Ga₀.₅As(001), the HSE06 barrier for electrons from the valence edge of In₀.₅Ga₀.₅As into amorphous Al₂O₃, as a mean over its interfaces, is 0.08 eV (2%) under the median of 2 laboratories' measurements. On Al₂O₃ on cation-terminated In₀.₅Ga₀.₅As(001): The disorder of so small a cell leaves a built-in field of about 0.5 V/nm in the film, in HSE06, which shifts its levels with depth."], "members": [{"member": "a dangling bond on Ga, backed by two As and one O, at H114, 0.4 Å into the In₀.₅Ga₀.₅As from interface 1, the upper cation-terminated (001) face of In₀.₅Ga₀.₅As under Al₂O₃", "note": "At mid-gap HSE06 has the charge +1 when bare, and 0 with the passivant. The stack was built round an H atom at this site, so a larger passivant may have less room than one that was there as the insulator grew.", "HSE06": 2.39, "HISS": 2.47, "r²SCAN": 2.68}, {"member": "a dangling bond on Ga, backed by two As and one O, at H122, 0.3 Å into the In₀.₅Ga₀.₅As from interface 2, the lower cation-terminated (001) face of In₀.₅Ga₀.₅As under Al₂O₃", "note": "At mid-gap HSE06 has the charge +1 when bare, and 0 with the passivant. The stack was built round an H atom at this site, so a larger passivant may have less room than one that was there as the insulator grew. In HSE06 the passivant isn't only a cap, as it also bonds to other atoms: in charge 0, −1 and −2, In5. Such a charge's energies aren't those of one bond.", "HSE06": 1.97, "HISS": 2.08, "r²SCAN": 2.29}], "agreement": {"margin": 0.05, "all methods": {"on_each_member's_sign": {"agree": 2, "disagree": 0}, "on_each_pair's_order": {"agree": 1, "disagree": 0}}, "HISS against HSE06": {"on_each_member's_sign": {"agree": 2, "disagree": 0}, "on_each_pair's_order": {"agree": 1, "disagree": 0}, "mean_difference": 0.095, "mean_absolute_difference_as_percent_of_the_mean_size": 4.4, "mean_absolute_difference_in_changes_between_members_as_percent_of_their_mean_size": 7.1}, "r²SCAN against HSE06": {"on_each_member's_sign": {"agree": 2, "disagree": 0}, "on_each_pair's_order": {"agree": 1, "disagree": 0}, "mean_difference": 0.305, "mean_absolute_difference_as_percent_of_the_mean_size": 14.0, "mean_absolute_difference_in_changes_between_members_as_percent_of_their_mean_size": 7.1}}}, {"quantity": "the energy that passivation takes up, in eV, with atoms exchanged with their elements and the Fermi level at mid-gap in In₀.₅Ga₀.₅As", "methods_and_checks": ["Plane-wave PAW DFT, with waves that fade out about a cutoff of 510 eV and end at 561, the one k-point (¼, ¼, ¼) and 0.01 eV of Gaussian smearing. The meta-GGA r²SCAN and the screened hybrid HSE06 each relaxed all the atoms, at a fixed lattice. The learned potential PET-MAD proposed the forms. Each defect is in its lowest held charge, and a group such as OH is whole unless a note says otherwise. A layer's band edges are calculated apart, in the same functional on a k-mesh, and lined up by the potential at its inner atoms. They are the bulk material's, and lack a thin layer's confinement, though a monolayer's are those of the lone sheet. A crystal's have r²SCAN's shift from spin–orbit coupling, which nothing else has, and a glass's lie in the tails of its bands. Against 10 measured activation energies of H₂'s reaction with dangling bonds and of the H's loss, with zero-point terms, HSE06 was 0.35 eV off on average (16% of their size). That missed our marks, but beat predicting no change between like cases. The others' mean misses were: HISS 0.36 eV (17%), r²SCAN 0.39 eV (18%). At the Si and Ge of a channel, its barriers counted from H₂ in the gas were on average 0.33 eV too low (21%), and its energies to free an H atom 0.48 eV too high (18%). Some of the measured barriers count from H₂ dissolved in the oxide, which could move that first error by 0.1 eV (6%) either way. Those are all in Si, SiGe, SiC or SiO₂, and no other material's, passivant's or step's energy was checked. r²SCAN's anharmonic X–H stretches were on average 2.6% from 12 measured ones, some of them on free surfaces. That failed our check, as it did no better between like cases than predicting no change. Against 10 measured levels of dangling bonds at Si and SiC under SiO₂, HSE06 was 0.58 eV off on average (28% of the gap). That failed our check, as it did no better between like cases than predicting no change. On Si its +1/0 levels were on average 0.31 eV too low (28%), and its 0/−1 levels 0.13 eV too high (12%). On SiC those of a C adatom over a second-layer C, which may not be the measured centre, were 2.01 eV too high (62%). Against 46 measured levels of main-group defects in bulk crystals, placed in the middle of such stacks' channels, HSE06 gave a value for 43, and was 0.13 eV off on average (7% of the gap). That missed our marks, but beat predicting no change between like cases. Against 24 measured levels of transition metals placed likewise, HSE06 was 0.18 eV off on average (13% of the gap). That passed our check. Against 9 measured levels in insulators, which are less surely assigned, HSE06 gave a value for 7, and was 0.54 eV off on average (8% of the insulator's calculated gap), mostly too low. That missed our marks, but beat predicting no change between like cases. Against 36 measured valence offsets at insulators, HSE06 was 0.73 eV off on average (36% of their size), mostly too low. That missed our marks, but beat predicting no change between like cases. HSE06's isotropic hyperfine couplings were a median of 22% from 9 measured ones. That missed our marks, but beat predicting no change between like cases. For Al₂O₃ on cation-terminated In₀.₅Ga₀.₅As(001), the HSE06 barrier for holes from In₀.₅Ga₀.₅As into amorphous Al₂O₃, as a mean over its interfaces, is 0.50 eV (19%) under one laboratory's measurement. For Al₂O₃ on cation-terminated In₀.₅Ga₀.₅As(001), the HSE06 barrier for electrons from the valence edge of In₀.₅Ga₀.₅As into amorphous Al₂O₃, as a mean over its interfaces, is 0.08 eV (2%) under the median of 2 laboratories' measurements. On Al₂O₃ on cation-terminated In₀.₅Ga₀.₅As(001): The disorder of so small a cell leaves a built-in field of about 0.5 V/nm in the film, in HSE06, which shifts its levels with depth."], "members": [{"member": "a dangling bond on Ga, backed by two As and one O, at H114, 0.4 Å into the In₀.₅Ga₀.₅As from interface 1, the upper cation-terminated (001) face of In₀.₅Ga₀.₅As under Al₂O₃", "note": "At mid-gap HSE06 has the charge +1 when bare, and 0 with the passivant. The stack was built round an H atom at this site, so a larger passivant may have less room than one that was there as the insulator grew.", "HSE06": -1.04, "HISS": -1.24, "r²SCAN": -1.24}, {"member": "a dangling bond on Ga, backed by two As and one O, at H122, 0.3 Å into the In₀.₅Ga₀.₅As from interface 2, the lower cation-terminated (001) face of In₀.₅Ga₀.₅As under Al₂O₃", "note": "At mid-gap HSE06 has the charge +1 when bare, and 0 with the passivant. The stack was built round an H atom at this site, so a larger passivant may have less room than one that was there as the insulator grew. In HSE06 the passivant isn't only a cap, as it also bonds to other atoms: in charge 0, −1 and −2, In5. Such a charge's energies aren't those of one bond.", "HSE06": -0.63, "HISS": -0.84, "r²SCAN": -0.85}], "agreement": {"margin": 0.05, "all methods": {"on_each_member's_sign": {"agree": 2, "disagree": 0}, "on_each_pair's_order": {"agree": 1, "disagree": 0}}, "HISS against HSE06": {"on_each_member's_sign": {"agree": 2, "disagree": 0}, "on_each_pair's_order": {"agree": 1, "disagree": 0}, "mean_difference": -0.205, "mean_absolute_difference_as_percent_of_the_mean_size": 24.6, "mean_absolute_difference_in_changes_between_members_as_percent_of_their_mean_size": 2.4}, "r²SCAN against HSE06": {"on_each_member's_sign": {"agree": 2, "disagree": 0}, "on_each_pair's_order": {"agree": 1, "disagree": 0}, "mean_difference": -0.21, "mean_absolute_difference_as_percent_of_the_mean_size": 25.1, "mean_absolute_difference_in_changes_between_members_as_percent_of_their_mean_size": 4.9}}}]}